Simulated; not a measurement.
{"step": "Al(CH3CH(CH2)CH3)2Cl* → Al(CH3CH(CH2)CH3)2* + Cl*", "abbreviations": {"CH3CH(CH2)CH3": "isobutyl, C4H9"}, "face": "θ-CuAl₂(001)", "about": "Part of a network of reactions for the thermal atomic layer deposition of CuAl2 on itself. The slab was cut from the crystal at rev-vdW-DF2's lattice (a = 6.044, c = 4.870 Å), and is 7.1 Å thick, with its lowest 55% of atoms held and Al outermost. In rev-vdW-DF2 it had the lowest surface energy of 29 endings of 9 low-index faces that aren't polar, each in its smallest cell, at chemical potentials midway between those of the film's equilibria with its two neighbouring solids. In rev-vdW-DF2's tests of this slab with Cl, CO and an adatom, a finer k-mesh than the energies' moved an energy of adsorption by up to 0.07 eV (5.8%), a wider cell (where the site was the same) by 0.02 eV (1.8%), and more held layers by 0.10 eV (8.0%), where the percentages are of those energies' mean size. The film is taken to be this form of the crystal, though it may grow in another, or be amorphous.", "method": "Plane-wave PAW DFT in our DFT code. rev-vdW-DF2 made the structures and vibrations, from starts that learned potentials proposed, and r²SCAN+rVV10, optB88-vdW and RPBE are single points on those structures. optB88-vdW is close kin to rev-vdW-DF2, so their agreement shows little, and RPBE has no dispersion, so it binds large fragments too weakly. A star marks what is adsorbed. Each fragment is alone in its cell on a clean face, where a film that grows is crowded and rough. Energies are electronic, with no zero-point energy unless they say so. The slab is Al80Cu30, with its lowest 60 atoms held, in a cell of 1.83 nm² by 25 Å, with a dipole correction. Its k-mesh is 2×2 shifted for structures and 3×3 for energies, which are extrapolated from a Gaussian smearing of 0.2 eV. Each energy had a search for lower electronic states. rev-vdW-DF2's also tested for a magnet, and the other methods have spin only where it found one. Wavenumbers are with the slab held still, so by the reduced mass the stretch of a bond to one of its atoms is too low, by up to about half where that atom is much the lighter. Reactants and products are each at their lowest found, and apart, from runs that aren't among those timed here. Free molecules and solids were relaxed in rev-vdW-DF2 too, in cells and meshes of their own, and each method has one cutoff for them and the slab. Atoms count as bonded within 1.22 times the sum of their covalent radii plus 0.1 Å, and hollows of different stacking aren't told apart.", "search": "The learned potential PET-MAD began 18 scans and 40 guesses with the bonds half made, and refined the lowest, which it also tried at 24 other places. Another learned potential climbed from 32 copies of the lowest tops. DFT tried 4 of the lowest paths, and a lower one may exist. Moves between sites and conformers are taken to be faster than the step. One calculator jumped between all these structures, which is the likely cause of any warning on its trajectory's energy.", "known_errors": ["Against 15 barriers of small molecules on Ru, Rh, Ir and NiAl, derived from measurements (three are those of functionals that match molecular beams, one of them RPBE), the mean absolute error was 0.41 eV (46% of the mean size) in rev-vdW-DF2, 0.50 (55%) in r²SCAN+rVV10, 0.35 (39%) in optB88-vdW and 0.16 (18%) in RPBE. On average rev-vdW-DF2 put the 7 from the gas 0.56 eV (77%) too low, the 5 splittings on the surface 0.29 eV (31%) too low and the 3 recombinations 0.28 eV (22%) too high. In rev-vdW-DF2, 29 differences between them of over 0.2 eV (0.87 on average) were 58% off, and 86% had the right sign. So rev-vdW-DF2 missed our pass mark (0.2 eV and 25%, with differences under 50% off and 85% right in sign). RPBE met it. Trends between faces are barely tested. No measured case had a halogen, a precursor or a large ligand, or was on Mo or a silicide.", "In all 26 whole reactions that were checked against tabulated enthalpies (of metal halides, carbonyls and RuO₄), all four methods put the way from the gaseous precursor to the film too far uphill, by a mean 1.6 to 1.9 eV a molecule (47% to 57% of the mean size). Their spread doesn't show this error, and how it's shared among the steps is unknown.", "A random 162 steps were searched again on PET-MAD alone, about three times as hard and from another seed. In rev-vdW-DF2 its top was over 0.1 eV lower (about 14% of a typical barrier) in 24, and that much higher in 11. Only 10 of the lower ones were converged saddles that lead to the products, and those were at most 0.5 eV lower.", "As a test of the program alone, VASP made r²SCAN+rVV10 single points on the same structures for 1099 steps of smaller fragments without spin. Its barriers differed from our DFT code's by a mean 0.004 eV (0.6% of their mean size), and by at most 0.03."], "outcome": "The top is a saddle that was converged on DFT's forces, with a negative curvature along its mode. DFT relaxations from its two sides gave the structures before and after it. Those could stop at 0.05 eV/Å, so either may be a shelf and no true minimum.", "top_above_the_reactants_eV": {"rev-vdW-DF2": 0.32, "r²SCAN+rVV10": 0.47, "optB88-vdW": 0.29, "RPBE": 0.28, "range": "0.19 eV, 56% of their mean size (0.18 eV without RPBE)"}, "top_above_the_free_molecule_eV": {"rev-vdW-DF2": -1.31, "r²SCAN+rVV10": -1.21, "optB88-vdW": -1.46, "RPBE": -0.01, "range": "1.45 eV, 145% of their mean size (0.25 eV without RPBE)", "signs": "too near zero to tell"}, "reaction_energy_eV": {"rev-vdW-DF2": 0.28, "r²SCAN+rVV10": 0.43, "optB88-vdW": 0.23, "RPBE": 0.11, "range": "0.32 eV, 122% of their mean size (0.20 eV without RPBE)", "signs": "agree"}, "rates": {"about": "By transition-state theory, at kT/h over the highest in free energy of the top and the two sides, with no tunnelling, diffusion or count of equivalent paths. Where two fragments meet, a constant is per site, and is to be multiplied by both coverages. The adsorbate's atoms vibrate harmonically on a rigid slab, with imaginary modes and those under 50 cm⁻¹ raised to that, which understates the entropy of what is loosely bound.", "°C": [200, 300, 400], "forward": {"rev-vdW-DF2_zero_point_change_to_the_top_eV": -0.03, "rev-vdW-DF2_prefactor_over_the_top_at_300_°C_per_s": "6.3e+12", "log10_rate_constant_per_s": {"rev-vdW-DF2": [9.7, 10.3, 10.7], "r²SCAN+rVV10": [8.1, 8.9, 9.5], "optB88-vdW": [10.0, 10.5, 10.8], "RPBE": [10.1, 10.6, 10.9], "range": [2.0, 1.7, 1.4], "range_without_RPBE": [1.9, 1.6, 1.3]}}, "backward": {"rev-vdW-DF2_zero_point_change_to_the_top_eV": 0.0, "rev-vdW-DF2_prefactor_over_the_top_at_300_°C_per_s": "1.1e+12", "log10_rate_constant_per_s": {"rev-vdW-DF2": [11.7, 11.8, 11.8], "r²SCAN+rVV10": [11.6, 11.7, 11.7], "optB88-vdW": [11.4, 11.5, 11.6], "RPBE": [10.3, 10.6, 10.8], "range": [1.4, 1.2, 1.0], "range_without_RPBE": [0.3, 0.3, 0.2]}}, "from_the_gas": {"about": "Of an ideal gas that is trapped at every collision, and then either leaves or takes this step, on 15 sites a nm².", "collisions_per_site_and_s_at_10_Pa": [6100.0, 5500.0, 5100.0], "log10_chance_per_collision": {"rev-vdW-DF2": [0.0, 0.0, 0.0], "r²SCAN+rVV10": [0.0, 0.0, 0.0], "optB88-vdW": [0.0, 0.0, 0.0], "RPBE": [-5.8, -5.7, -5.6], "range": [5.8, 5.7, 5.6], "range_without_RPBE": [0.0, 0.0, 0.0]}}}, "in_rev-vdW-DF2": {"apart": {"Al(CH3CH(CH2)CH3)2Cl*": "Al to 2 Al; Cl to 1 Al", "Al(CH3CH(CH2)CH3)2*": "Al to 2 Al", "Cl*": "Cl to 1 Al"}, "along_the_path": {"before": {"eV_against_the_top_on_the_structures_mesh": -0.25, "parting_Al1–Cl28_Å": 2.39, "bonded": "Al to 1 Al; Cl to 1 Al"}, "top": {"eV_against_the_top_on_the_structures_mesh": 0.0, "parting_Al1–Cl28_Å": 3.21, "bonded": "Al to 2 Al; Cl to 1 Al"}, "after": {"eV_against_the_top_on_the_structures_mesh": -0.05, "parting_Al1–Cl28_Å": 4.07, "bonded": "Al to 3 Al; Cl to 1 Al"}}, "at_the_top": {"bonds_to_the_slab_Å": {"Al1–Al(s)": [2.64, 3.04], "Cl28–Al(s)": [2.23]}, "own_bonds_Å": {"Al1–C2": 2.0, "C2–C5": 1.53, "C5–C7": 1.53, "C5–C11": 1.53, "Al1–C15": 2.0, "C15–C18": 1.54, "C18–C20": 1.53, "C18–C24": 1.53}, "bader_charge_e": -0.72, "bader_charges_e": {"Al1": 1.64, "C2": -0.66, "C5": 0.08, "C7": 0.02, "C11": 0.01, "C15": -0.68, "C18": 0.08, "C20": 0.02, "C24": 0.02, "Cl28": -0.84}, "work_function_eV": {"clean": 4.06, "with_it": 4.25}, "largest_move_of_a_slab_atom_Å": 0.43, "wavenumbers_cm-1": "48i 37 44 46 52 55 66 75 80 84 105 113 162 181 196 240 242 252 264 267 311 340 371 375 408 416 562 594 616 660 798 803 890 891 928 934 936 939 978 991 1033 1042 1133 1143 1151 1153 1176 1181 1276 1290 1293 1303 1343 1344 1361 1362 1378 1380 1426 1429 1435 1435 1446 1446 1448 1450 2757 2810 2864 2878 2912 2915 2919 2920 2920 2925 2969 2979 2982 2983 2985 2986 2988 2991", "structure_Å": "Al1 0.00 0.00 2.43; C2 1.46 -0.71 3.59; H3 2.30 0.01 3.49; H4 1.13 -0.63 4.65; C5 1.97 -2.14 3.32; H6 2.11 -2.24 2.22; C7 3.33 -2.41 3.96; H8 4.09 -1.68 3.62; H9 3.26 -2.32 5.06; H10 3.70 -3.42 3.72; C11 0.94 -3.18 3.75; H12 1.28 -4.20 3.51; H13 -0.03 -3.02 3.26; H14 0.78 -3.14 4.84; C15 -1.21 1.39 3.20; H16 -1.36 1.03 4.24; H17 -2.21 1.33 2.73; C18 -0.74 2.85 3.25; H19 -0.68 3.23 2.21; C20 -1.75 3.74 3.99; H21 -2.75 3.67 3.52; H22 -1.85 3.43 5.04; H23 -1.45 4.80 3.97; C24 0.65 2.99 3.86; H25 0.96 4.05 3.92; H26 0.68 2.58 4.88; H27 1.41 2.46 3.27; Cl28 -2.67 -1.77 2.54; Al(s) -0.49 1.74 -0.01; Al(s) -0.09 -1.31 0.14; Al(s) -3.21 -1.78 0.37"}}, "notes": ["Whatever has over nine atoms other than H is in a wider cell than the rest. Each energy is taken against its own cell's clean slab.", "No barrier was sought between the gas and its adsorbed state."], "run_times": ["a search for a fragment's poses with the learned potential PET-MAD (138 atoms): 1,710 s on 16 vCPUs (Intel Xeon).", "a search for a step's saddles with the learned potential PET-MAD (138 atoms): 2,198 s on 16 vCPUs (Intel Xeon).", "rev-vdW-DF2 search for a saddle and its ends in our DFT code, with the learned potential PET-MAD choosing the steps, 2 runs (138 atoms): 850 to 1,909 s each on 16 vCPUs (Intel Xeon).", "rev-vdW-DF2 relaxation of a slab in our DFT code (110 atoms): 31 s on 16 vCPUs (AMD EPYC).", "rev-vdW-DF2 single point on a slab in our DFT code, with a search for lower electronic states, 3 runs (110 to 138 atoms): 31 to 241 s each on 16 vCPUs (AMD EPYC).", "r²SCAN+rVV10 single point on a slab in our DFT code, with a search for lower electronic states, 2 runs (110 to 138 atoms): 165 to 241 s each on 16 vCPUs (AMD EPYC).", "optB88-vdW single point on a slab in our DFT code, with a search for lower electronic states, 2 runs (110 to 138 atoms): 66 to 89 s each on 16 vCPUs (AMD EPYC).", "RPBE single point on a slab in our DFT code, with a search for lower electronic states, 2 runs (110 to 138 atoms): 41 to 57 s each on 16 vCPUs (AMD EPYC).", "searches for saddles and their ends with a learned potential, and not DFT (138 atoms): 34 s on one shared H100.", "rev-vdW-DF2 force constants of an adsorbate by finite differences in our DFT code, 5 runs (138 atoms): 651 to 1,822 s each on 16 vCPUs (AMD EPYC, Intel Xeon)."]}